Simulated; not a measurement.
{"material": "amorphous SiO₂/largely crystalline HfO₂ with an oxide layer of 50% Ta and 50% Tl", "family": "dipole layers between amorphous silica and largely crystalline hafnia", "design": {"dopant": "Tl", "codopant": "Ta", "share": 50}, "added_cations_1e14_per_cm2": {"Ta": 3.63, "Tl": 3.63}, "method": "Learned potentials made this structure. NEP89 quenched the two films, and PET-MAD relaxed them, and then, with every mass set to 25 u, melted the middle of the stack at 5000 K, held it at 3200 K for 4.5 ps, cooled it to 1400 K in 9 ps and then to 100 K, and relaxed it. r²SCAN at 500 eV (PAW, Γ point, dipole correction) then relaxed it for up to 12 steps, towards 0.12 eV/Å. Atoms tagged 0 stayed where the potentials put them, and those tagged 2 moved as one body. The undoped stacks' and crystalline oxides' values were calculated beforehand in the DFT code, with the same PAW files. A threshold shift is the vacuum step of a blank, which is the same stack with a layer of HfO₂, less this stack's.", "check_against_measurements": "This method missed its check: for six elements, differences between mean shifts were 0.32 V off, where 0.25 was allowed and predicting no change gives 0.44. That supports a large change's direction, and not its size. The other quantities are unchecked. No measured shift was compared for Tl.", "limits": "There is no silicon channel, gate metal or fixed charge, and the layer was put at the interface by hand. The potentials have no explicit long-range electrostatics. PET-MAD's energies favour large dipoles more than r²SCAN's do, so it probably exaggerates differences between layers. The slab's free faces can set its gap. The melt's height is fixed by an assumed volume for each oxide, which the added thickness mostly repeats.", "note": "This is one small glass. Its step scatters from glass to glass by 0.6 to 1.2 V, depending on the layer, so only the mean of many is a prediction. A state's shares are as the DFT code divides it among the atoms, and another division would give other shares.", "zero_of_the_shifts": "The blank only adds HfO₂ to HfO₂, which should shift nothing, yet its vacuum step lies 0.26 ± 0.05 V from that of the stack with no layer, for an unknown cause. So the zero of these shifts is unsure by about that much, and those from the blank were mostly more negative than the measured ones.", "threshold_shift_of_all_cells_V": {"mean": -0.627, "standard_error": 0.073, "cells": 128, "mean_from_the_stack_with_no_layer": -0.362}, "r2SCAN": {"vacuum_step_hafnia_less_silica_eV": -0.474, "slab_gap_eV": 3.721, "highest_filled_state_shares": {"O": 0.92, "Si": 0.0, "Hf": 0.05, "Tl": 0.03, "Ta": 0.0}, "lowest_empty_state_shares": {"O": 0.37, "Si": 0.01, "Hf": 0.12, "Tl": 0.19, "Ta": 0.31}, "threshold_shift_V": -1.046, "largest_force_left_eV_per_angstrom": 0.068, "dopants": {"Ta": {"effective_coordination_number": 4.86, "oxygen_bond_angstrom": 1.935, "share_of_its_oxygens_on_Si": 0.11, "share_of_its_oxygens_on_Hf": 0.74}, "Tl": {"effective_coordination_number": 3.89, "oxygen_bond_angstrom": 2.658, "share_of_its_oxygens_on_Si": 0.2, "share_of_its_oxygens_on_Hf": 0.6}}, "Si_O_Si_bridges": 47, "oxygens_on_one_Si": 2, "O_O_bonds": 0}, "structure_from_the_learned_potentials": {"cell_angstrom": [10.5, 10.5, 30.0], "elements": "O Si O Si O O O Si O O Si Si O O Si Si O Si O Si O O O O O O Si O O Si Si O Si O O O O O O O O O Si O Si Si Si Si O O O O O O O O Si Si O O O O Si Si O O Si O O O O Si O O Hf O Hf O O O O O O O Hf Hf O Hf O O O O O O O O O O O Hf O Hf O O O Hf Hf O Hf O Hf O O O O Hf O O O O O Hf Hf Hf O Hf O Hf O O O O O Hf Hf O Hf Hf Hf O Hf O Hf O O Tl Tl O O O O O O Ta Ta O Tl O Tl Ta O O O Ta", "tags": "10011010111001110001011000111001110010000001100101111000100010110011111012112111111111122212211122222221211122212221212122211111222121122221112211111111111111111111", "positions_angstrom": [[6.042, 1.037, 12.442], [8.084, 5.656, 6.808], [2.458, 1.23, 8.004], [0.792, 1.676, 11.971], [4.068, 6.087, 10.123], [4.621, 7.228, 5.713], [2.564, 3.185, 10.016], [8.967, 0.831, 7.392], [4.033, 7.3, 12.424], [5.784, 8.034, 10.564], [3.055, 3.442, 11.526], [7.81, 8.662, 7.009], [7.625, 8.585, 8.642], [8.524, 6.717, 10.977], [3.14, 6.392, 11.419], [6.578, 9.158, 9.728], [8.011, 5.58, 8.436], [2.859, 3.557, 5.975], [8.404, 7.239, 6.481], [8.115, 6.33, 12.536], [5.014, 1.647, 7.45], [9.948, 9.6, 11.196], [7.344, 3.128, 11.737], [6.356, 9.006, 6.377], [0.539, 3.223, 8.172], [4.599, 8.04, 8.176], [5.973, 2.346, 11.483], [9.25, 4.34, 10.255], [6.475, 6.355, 12.51], [5.016, 5.669, 6.127], [3.93, 6.607, 8.602], [7.369, 10.011, 10.857], [1.233, 7.39, 9.422], [2.761, 4.952, 12.051], [9.648, 1.973, 6.443], [4.716, 5.544, 7.705], [1.044, 0.966, 10.525], [10.43, 6.488, 9.16], [6.643, 5.344, 6.043], [5.637, 10.237, 8.966], [2.336, 6.854, 8.36], [2.965, 3.714, 7.586], [6.07, 1.26, 8.597], [3.278, 1.996, 15.513], [5.592, 7.659, 12.135], [10.417, 3.417, 6.654], [4.815, 8.59, 6.647], [9.941, 9.867, 12.812], [9.85, 0.458, 8.686], [8.402, 10.301, 13.215], [8.537, 7.204, 13.785], [2.115, 2.478, 12.427], [1.799, 7.152, 10.941], [3.967, 4.629, 5.38], [7.546, 1.38, 7.95], [0.984, 8.976, 9.252], [6.994, 10.218, 12.424], [3.644, 0.997, 6.862], [3.87, 9.921, 6.432], [9.304, 4.615, 6.423], [4.608, 3.139, 11.83], [1.226, 3.705, 5.671], [9.032, 5.842, 9.681], [8.839, 3.699, 11.667], [8.76, 9.914, 6.604], [3.258, 1.998, 5.615], [0.174, 10.232, 9.874], [6.082, 8.974, 12.964], [5.901, 2.157, 9.895], [8.788, 4.862, 12.801], [0.476, 0.587, 13.097], [2.073, 2.758, 8.538], [1.932, 4.386, 16.942], [3.249, 9.09, 22.798], [10.364, 0.9, 20.519], [8.15, 10.322, 16.736], [1.497, 7.976, 23.084], [6.2, 1.96, 18.834], [1.423, 7.701, 21.034], [3.352, 2.324, 18.843], [1.862, 7.401, 17.327], [8.162, 7.688, 16.426], [4.929, 2.536, 20.975], [1.705, 0.33, 17.446], [3.166, 1.224, 20.536], [6.91, 0.934, 20.584], [4.223, 5.146, 19.923], [10.248, 0.063, 24.187], [8.496, 4.161, 24.613], [4.995, 4.16, 24.62], [1.663, 10.355, 20.146], [8.499, 1.355, 24.562], [1.499, 9.415, 24.61], [8.473, 7.651, 20.923], [6.753, 4.551, 19.252], [1.447, 5.696, 19.516], [10.247, 9.091, 22.797], [8.496, 9.413, 24.613], [4.997, 6.603, 24.563], [3.249, 5.31, 24.189], [10.244, 1.313, 22.602], [3.249, 0.06, 24.189], [1.494, 6.605, 24.556], [8.792, 5.176, 20.48], [1.493, 1.356, 24.559], [1.339, 9.105, 18.362], [10.23, 6.572, 20.496], [6.799, 7.486, 18.81], [6.747, 0.061, 24.189], [3.25, 3.841, 22.798], [8.496, 2.725, 23.087], [8.354, 2.53, 20.805], [6.743, 3.842, 22.799], [3.249, 1.314, 22.607], [4.998, 9.412, 24.616], [2.234, 2.313, 17.03], [6.742, 6.564, 22.607], [9.968, 10.095, 18.828], [6.745, 9.092, 22.797], [1.496, 2.29, 21.05], [10.247, 6.563, 22.602], [8.496, 7.976, 23.086], [6.746, 5.31, 24.191], [9.874, 0.976, 17.203], [5.116, 7.55, 20.877], [8.483, 8.718, 18.154], [0.067, 6.298, 15.768], [5.254, 8.969, 19.153], [1.5, 4.163, 24.612], [3.248, 6.564, 22.605], [5.001, 1.354, 24.565], [0.41, 2.187, 16.089], [8.498, 6.602, 24.557], [3.153, 6.756, 20.422], [6.977, 6.303, 20.456], [10.248, 3.839, 22.798], [4.997, 7.974, 23.088], [1.499, 2.725, 23.085], [10.248, 5.311, 24.186], [4.819, 3.959, 17.328], [8.676, 3.557, 19.049], [8.61, 0.045, 21.024], [4.996, 2.724, 23.089], [6.746, 1.316, 22.605], [5.155, 10.056, 17.406], [0.689, 4.053, 14.465], [7.103, 5.364, 16.484], [9.977, 2.621, 11.985], [6.088, 1.549, 15.629], [8.241, 2.256, 17.439], [10.287, 2.157, 18.907], [9.74, 4.896, 17.985], [7.108, 10.017, 19.041], [4.964, 3.598, 19.086], [0.934, 5.785, 17.6], [10.148, 7.561, 18.719], [3.737, 10.134, 15.176], [3.305, 8.34, 19.13], [4.912, 3.536, 14.841], [6.599, 0.888, 17.198], [0.015, 8.723, 13.756], [10.36, 9.156, 16.53], [4.927, 10.43, 20.465], [9.692, 7.838, 15.3]]}, "structure_after_r2SCAN": {"cell_angstrom": [10.5, 10.5, 30.0], "elements": "O Si O Si O O O Si O O Si Si O O Si Si O Si O Si O O O O O O Si O O Si Si O Si O O O O O O O O O Si O Si Si Si Si O O O O O O O O Si Si O O O O Si Si O O Si O O O O Si O O Hf O Hf O O O O O O O Hf Hf O Hf O O O O O O O O O O O Hf O Hf O O O Hf Hf O Hf O Hf O O O O Hf O O O O O Hf Hf Hf O Hf O Hf O O O O O Hf Hf O Hf Hf Hf O Hf O Hf O O Tl Tl O O O O O O Ta Ta O Tl O Tl Ta O O O Ta", "tags": "10011010111001110001011000111001110010000001100101111000100010110011111012112111111111122212211122222221211122212221212122211111222121122221112211111111111111111111", "positions_angstrom": [[6.028, 1.039, 12.43], [8.084, 5.656, 6.808], [2.458, 1.23, 8.004], [0.823, 1.676, 11.975], [4.071, 6.085, 10.118], [4.621, 7.228, 5.713], [2.579, 3.179, 10.011], [8.967, 0.831, 7.392], [4.035, 7.301, 12.413], [5.783, 8.037, 10.557], [3.081, 3.437, 11.524], [7.81, 8.662, 7.009], [7.625, 8.585, 8.642], [8.526, 6.724, 10.982], [3.144, 6.385, 11.418], [6.582, 9.162, 9.732], [8.011, 5.58, 8.436], [2.859, 3.557, 5.975], [8.404, 7.239, 6.481], [8.11, 6.334, 12.546], [5.014, 1.647, 7.45], [9.964, 9.596, 11.221], [7.397, 3.084, 11.73], [6.356, 9.006, 6.377], [0.539, 3.223, 8.172], [4.599, 8.04, 8.176], [5.995, 2.358, 11.483], [9.255, 4.347, 10.254], [6.47, 6.341, 12.485], [5.016, 5.669, 6.127], [3.93, 6.607, 8.602], [7.377, 10.016, 10.854], [1.233, 7.39, 9.426], [2.753, 4.943, 12.034], [9.648, 1.973, 6.443], [4.716, 5.544, 7.705], [1.051, 0.961, 10.522], [10.43, 6.488, 9.16], [6.643, 5.344, 6.043], [5.637, 10.237, 8.966], [2.336, 6.854, 8.36], [2.965, 3.714, 7.586], [6.07, 1.26, 8.597], [3.124, 2.069, 15.628], [5.597, 7.654, 12.129], [10.417, 3.417, 6.654], [4.815, 8.59, 6.647], [9.938, 9.881, 12.842], [9.85, 0.458, 8.686], [8.395, 10.344, 13.206], [8.498, 7.228, 13.788], [2.175, 2.437, 12.417], [1.805, 7.15, 10.937], [3.967, 4.629, 5.38], [7.546, 1.38, 7.95], [0.984, 8.976, 9.252], [6.988, 10.227, 12.419], [3.644, 0.997, 6.862], [3.87, 9.921, 6.432], [9.304, 4.615, 6.423], [4.644, 3.179, 11.812], [1.226, 3.705, 5.671], [9.03, 5.848, 9.689], [8.871, 3.707, 11.677], [8.76, 9.914, 6.604], [3.258, 1.998, 5.615], [0.17, 10.229, 9.887], [6.089, 8.973, 12.95], [5.909, 2.158, 9.893], [8.793, 4.872, 12.803], [0.483, 0.598, 13.101], [2.073, 2.758, 8.538], [1.782, 4.398, 17.093], [3.135, 9.071, 22.936], [10.242, 0.912, 20.64], [8.02, 10.347, 16.839], [1.383, 7.957, 23.221], [6.074, 1.953, 18.974], [1.31, 7.714, 21.161], [3.237, 2.308, 18.961], [1.714, 7.409, 17.449], [8.039, 7.709, 16.472], [4.798, 2.537, 21.102], [1.58, 0.341, 17.546], [3.055, 1.221, 20.674], [6.799, 0.918, 20.718], [4.0, 5.122, 19.997], [10.134, 0.044, 24.324], [8.382, 4.141, 24.75], [4.881, 4.141, 24.757], [1.551, 10.364, 20.249], [8.385, 1.335, 24.699], [1.385, 9.395, 24.748], [8.354, 7.65, 21.072], [6.611, 4.548, 19.449], [1.28, 5.712, 19.638], [10.133, 9.071, 22.934], [8.382, 9.393, 24.75], [4.883, 6.584, 24.7], [3.135, 5.291, 24.326], [10.13, 1.294, 22.739], [3.135, 0.04, 24.326], [1.38, 6.585, 24.693], [8.708, 5.186, 20.582], [1.379, 1.337, 24.696], [1.22, 9.126, 18.481], [10.111, 6.614, 20.639], [6.71, 7.479, 18.92], [6.633, 0.042, 24.326], [3.136, 3.821, 22.935], [8.382, 2.706, 23.224], [8.252, 2.521, 20.94], [6.629, 3.822, 22.936], [3.135, 1.294, 22.744], [4.884, 9.392, 24.753], [2.099, 2.322, 17.166], [6.628, 6.545, 22.744], [9.844, 10.118, 18.926], [6.631, 9.073, 22.934], [1.384, 2.277, 21.18], [10.133, 6.543, 22.74], [8.382, 7.956, 23.224], [6.632, 5.29, 24.328], [9.739, 1.015, 17.321], [5.006, 7.515, 20.984], [8.363, 8.73, 18.225], [-0.056, 6.31, 15.853], [5.143, 8.961, 19.272], [1.386, 4.143, 24.75], [3.134, 6.544, 22.742], [4.887, 1.335, 24.702], [0.274, 2.223, 16.208], [8.384, 6.582, 24.694], [3.028, 6.766, 20.544], [6.872, 6.319, 20.59], [10.134, 3.819, 22.935], [4.883, 7.954, 23.225], [1.385, 2.705, 23.222], [10.134, 5.291, 24.323], [4.749, 3.944, 17.446], [8.556, 3.571, 19.198], [8.498, 0.039, 21.14], [4.882, 2.704, 23.226], [6.632, 1.296, 22.742], [5.026, 10.068, 17.546], [0.721, 4.057, 14.57], [7.132, 5.343, 16.614], [10.04, 2.659, 11.976], [5.919, 1.545, 15.763], [8.097, 2.275, 17.572], [10.165, 2.186, 19.029], [9.562, 4.919, 18.068], [6.999, 10.015, 19.15], [4.827, 3.602, 19.211], [0.775, 5.805, 17.733], [10.004, 7.579, 18.836], [3.673, 10.231, 15.262], [3.193, 8.334, 19.244], [4.801, 3.582, 14.967], [6.47, 0.905, 17.332], [-0.039, 8.764, 13.844], [10.228, 9.157, 16.623], [4.819, 10.413, 20.591], [9.592, 7.856, 15.372]]}, "run_times": ["melt and quench of 2 cells with the learned potential PET-MAD, 64 runs (164 atoms): 2,117 to 5,622 s each on 4 vCPUs (AMD EPYC, Intel Xeon).", "r²SCAN relaxation, 128 runs (164 atoms): 115 to 777 s each on 16 vCPUs (AMD EPYC, Intel Xeon).", "HSE06 single point, 4 runs (164 atoms): 643 to 810 s each on 16 vCPUs (AMD EPYC)."]}